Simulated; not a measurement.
{"formula": "ZnWO3F2", "space_group": "Cmcm", "property": "electric field gradients and quadrupole couplings", "method": {"name": "r²SCAN", "program": "dft", "known_error": "In our tests on 74 crystals, 83 quadrupole couplings of various elements lay typically 10% from the measured ones, and within 25% four times in five, though small ones can be far off."}, "notes": ["The gradients are for atoms at rest. Vzz is the tensor's principal value of largest size. A coupling is the size of eQVzz/h, for the isotope's tabulated quadrupole moment Q (Stone, IAEA, INDC(NDS)-0833, 2021). A site's number counts its element's sites in the structure's order.", "Spin–orbit coupling is left out, which can move the gradients at and beside W. In our tests it moved some heavy elements' by next to nothing, and Bi's in Bi₂Se₃ by over half.", "We haven't compared a gradient at W with measurement, so the known error doesn't cover it.", "The remaining notes are on the crystal's structure and ground state.", "In a wide-gap oxide of Ti, V, Nb, Ta, Mo or W, the gap in r²SCAN is typically 0 to 15% below the measured edge of absorption, by our tests."], "caution": "Some of these results are doubtful; see the notes after them.", "structure": {"cell": {"a": 3.655, "b": 10.042, "c": 9.627}, "sites": [["Zn", "4a", 0, 0, 0], ["W", "4c", 0, 0.2686, 0.25], ["O", "4c", 0, 0.8136, 0.25], ["O", "8f", 0, 0.157, 0.11], ["F", "8f", 0, 0.4296, 0.1095]], "relaxed_in": "r²SCAN", "starting_structure": "a calculated one from the Open Quantum Materials Database"}, "values": {"sites": {"Zn": {"Vzz_1e21_V_per_m2": -10.9, "asymmetry": 0.53, "Vzz_axis": "towards a neighbouring O", "isotope": "67Zn", "quadrupole_coupling_size_MHz": 32.3, "highest_NQR_line_MHz": 9.22}, "W": {"Vzz_1e21_V_per_m2": -14.7, "asymmetry": 0.83}, "O1": {"Vzz_1e21_V_per_m2": 6.16, "asymmetry": 0.13, "isotope": "17O", "quadrupole_coupling_size_MHz": 3.82, "highest_NQR_line_MHz": 1.14}, "O2": {"Vzz_1e21_V_per_m2": -3.0, "asymmetry": 0.88, "isotope": "17O", "quadrupole_coupling_size_MHz": 1.86, "highest_NQR_line_MHz": 0.502}, "F": {"Vzz_1e21_V_per_m2": -6.92, "asymmetry": 0.78}}}, "ground_state": {"method": "r²SCAN", "program": "dft", "energy_above_hull_meV_per_atom": 14, "magnetic_order": "none"}, "notes_on_the_results": {"notes": ["Where the asymmetry is near 1, Vzz's sign and axis say little.", "The remaining notes are on the crystal's structure and ground state.", "The crystal's relaxation began in space group P2_1/m with 14 atoms in the primitive cell, and ended within 0.03 Å of the higher symmetry of space group Cmcm."]}, "run_times": {"this_property": ["r²SCAN single point with electric field gradients (14 atoms, 234 k-points): 21 s on 4 vCPUs (AMD EPYC)."]}}